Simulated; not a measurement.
{"formula": "Ca2MnWO6", "space_group": "P2_1/c", "property": "lattice thermal conductivity", "of": {"temperature_K": 300}, "method": {"name": "the phonons' Boltzmann equation with three-phonon, four-phonon and isotope scattering but none by spins, and wave-like tunnelling between branches, on forces from r²SCAN+U", "program": "The DFT code, phono3py 4.13 and FourPhonon 1.3, with our own scripts for the force constants", "known_error": "In our test of r²SCAN near 300 K on 44 crystals that are bonded in three dimensions, it lay typically 13% above single crystals' measured values and 50% above polycrystals', and one in ten was off by a factor of 2. None of those was a metal or a magnet, or held hydrogen."}, "notes": ["The crystal is taken as perfectly ordered, and any mixing of its elements on one kind of site, as in a solid solution, would usually lower the conductivity, and greatly if their masses differ widely.", "The conductivity is a mean over directions, for the perfect lattice as it is at 0 K, whether or not that survives to this temperature.", "The force constants were fitted to the forces in 36 randomly displaced supercells, with Born charges found by perturbation theory with PBEsol+U, on the crystal as relaxed in that, with a U of 3.9 eV on Mn and 6.2 eV on W.", "The forces are those of the antiferromagnetic state that was calculated, at 0 K. Heat that the spins carry is left out, and so is their scattering of phonons. That scattering would lower the lattice's part, above all where the spins are disordered. In our test at 300 K, MnF₂, MnO and MnTe, and NiO and Fe₂O₃ with a U, came out at 0.7 to 1.4 times their measured conductivities, but Cr₂O₃ at 3.4 times.", "The strongest bonds set the cubic forces' share, which says little of a loosely held atom.", "The carriers' medians are weighted by the heat that each mode carries, and that of the free path needn't be the product of the other two. These medians follow whichever modes still carry the heat, so more scattering can raise them.", "Branches are counted from the lowest at each wavevector.", "The phonons' mesh has 315 wavevectors, and a listed mode's share of the heat is that of all its equivalent wavevectors together. The modes nearest Γ also stand for the longer waves that the mesh misses, so their shares, and those of the lowest frequencies, depend on the mesh.", "Tunnelling between branches is in the conductivity, and is left out of the shares of the heat and of the medians.", "The grains' walls are taken to scatter every phonon. The values by axis within one grain have the bulk crystal's tunnelling.", "An element's sites are numbered in the order in which the structure lists them.", "The heat capacity and the diffusivity too are the vibrations' alone.", "Wavevectors q are in the reciprocal axes of the conventional cell.", "The values leave out spin–orbit coupling.", "The remaining notes are on the crystal's structure and ground state.", "In our tests on oxides of divalent Mn or Ni, the gap in r²SCAN with a U was mostly too narrow, by up to 1.8 eV.", "r²SCAN+U can choose the wrong magnetic order, or give one to a crystal that really has none."], "caution": "The crystal's structure or ground state is in some doubt; see the notes after the results.", "structure": {"cell": {"a": 5.446, "b": 5.668, "c": 9.487, "beta": 124.69}, "sites": [["Ca", "4e", 0.2319, 0.0572, 0.7468], ["Mn", "2a", 0, 0, 0], ["W", "2d", 0.5, 0, 0.5], ["O", "4e", 0.1656, 0.1862, 0.4521], ["O", "4e", 0.2611, 0.7186, 0.4415], ["O", "4e", 0.3673, 0.0386, 0.2651]], "relaxed_in": "r²SCAN+U (U = 1.7 eV on Mn and 3 eV on W)", "starting_structure": "a calculated one from the Materials Project"}, "values": {"conductivity_W_per_m_K": 3.7, "conductivity_by_axis_W_per_m_K": {"a": 3.8, "b": 3.5, "c": 3.7}, "isotopically_pure_conductivity_W_per_m_K": 3.7, "conductivity_in_100_nm_grains_W_per_m_K": 2.9, "conductivity_by_axis_within_one_100_nm_grain_W_per_m_K": {"a": 3.0, "b": 2.7, "c": 2.9}, "frequency_below_which_heat_is_carried_in_100_nm_grains_cm-1": {"50%": 76, "90%": 239}, "percent_of_heat_by_the_lowest_three_branches_in_100_nm_grains": 61, "lattice_thermal_diffusivity_mm2_per_s": 1.4, "isochoric_heat_capacity_MJ_per_m3_K": 2.72, "heat_carriers": {"median_free_path_nm": 24, "median_speed_km_per_s": 3.0, "median_lifetime_ps": 6.5, "percent_of_heat_capacity_that_carries_half_the_heat": 0.65}, "frequency_below_which_heat_is_carried_cm-1": {"50%": 68, "90%": 204}, "percent_of_heat_by_frequency_cm-1": {"0 to 50": 28, "50 to 100": 46, "100 to 150": 9, "150 to 200": 6, "200 to 250": 3, "250 to 300": 1, "300 to 350": 1, "over 350": 4}, "percent_of_heat_by_branch": {"1": 21, "2": 25, "3": 24, "4": 4, "5": 3, "6": 1, "7 to 60": 21}, "modes_that_carry_the_most_heat": [{"branch": 3, "at": "q = (1/9, 0, 0)", "equivalent_wavevectors": 2, "frequency_cm-1": 53, "speed_km_per_s": 6.1, "lifetime_ps": 17, "percent_of_heat": 3.9}, {"branch": 3, "at": "q = (1/9, 0, −1/5)", "equivalent_wavevectors": 2, "frequency_cm-1": 48, "speed_km_per_s": 6.0, "lifetime_ps": 18, "percent_of_heat": 3.6}, {"branch": 3, "at": "q = (0, 1/7, 0)", "equivalent_wavevectors": 2, "frequency_cm-1": 53, "speed_km_per_s": 6.0, "lifetime_ps": 14, "percent_of_heat": 3.4}, {"branch": 2, "at": "q = (0, 1/7, 0)", "equivalent_wavevectors": 2, "frequency_cm-1": 32, "speed_km_per_s": 3.7, "lifetime_ps": 31, "percent_of_heat": 3.0}, {"branch": 3, "at": "q = (0, 1/7, 1/5)", "equivalent_wavevectors": 4, "frequency_cm-1": 76, "speed_km_per_s": 5.5, "lifetime_ps": 7.5, "percent_of_heat": 2.5}, {"branch": 3, "at": "q = (1/9, 1/7, 0)", "equivalent_wavevectors": 4, "frequency_cm-1": 74, "speed_km_per_s": 5.6, "lifetime_ps": 6.8, "percent_of_heat": 2.3}, {"branch": 2, "at": "q = (0, 0, 1/5)", "equivalent_wavevectors": 2, "frequency_cm-1": 33, "speed_km_per_s": 3.7, "lifetime_ps": 26, "percent_of_heat": 2.2}, {"branch": 3, "at": "q = (0, 0, 1/5)", "equivalent_wavevectors": 2, "frequency_cm-1": 52, "speed_km_per_s": 5.9, "lifetime_ps": 9.8, "percent_of_heat": 2.1}], "heat_capacity_weighted_anharmonic_linewidth_percent_of_frequency": 2.9, "cubic_forces_at_classical_thermal_displacements_percent_of_harmonic": 17, "four_phonon_percent_of_heat_carrying_phonons_scattering": 9, "tunnelling_percent_of_conductivity": 15}, "ground_state": {"method": "r²SCAN+U", "program": "dft", "energy_above_hull_meV_per_atom": 0, "magnetic_order": "antiferromagnetic"}, "notes_on_the_results": {"notes": ["The conductivity would be 9% higher without four-phonon scattering, and unchanged in the relaxation-time approximation.", "Our own correction for the longest sound waves, which phono3py's mesh samples poorly, gives 15% of the conductivity.", "Tunnelling isn't calculated again for the mean values without four-phonon scattering, with one isotope of each element and in grains, but is held at 0.55 W/(m K).", "By the fitted force constants, the lowest optical mode at Γ is 83 cm⁻¹, moving the atoms mostly along a, with 60% of its kinetic energy on W, 20% on O (11% on O1) and 16% on Ca; and the lowest mode of the waves that double the cell, at q = (0, 0, 1/2), is 65 cm⁻¹, moving the atoms mostly along a, with 51% of its kinetic energy on W, 22% on O, 16% on Ca and 12% on Mn.", "A separate calculation of its harmonic spectrum, by frozen waves, found no imaginary mode at its own wavevectors.", "The remaining notes are on the crystal's structure and ground state.", "Learned potentials relaxed some other structures of this formula and put them higher, and DFT didn't calculate them, so one may still be lower."]}, "run_times": {"this_property": ["Drawing of randomly displaced supercells: 3 s on 4 vCPUs (AMD EPYC).", "r²SCAN+U single point, 40 runs (spin-polarised): from 34 s (200 atoms, 1 k-point) to 3.7 min (200 atoms, 6 k-points) on 16 vCPUs (AMD EPYC), summing to 55 min.", "PBEsol+U single point, 2 runs (40 atoms, spin-polarised): 15 s (24 k-points) and 38 s (96 k-points) on 16 vCPUs (AMD EPYC).", "PBEsol+U relaxation (40 atoms, 24 k-points, spin-polarised, 5 steps): 23 s on 16 vCPUs (AMD EPYC).", "PBEsol+U single point with band energies, 3 runs (40 atoms, 96 k-points, spin-polarised): from 37 s (bands at 10 k-points) to 84 s (bands at 61 k-points) on 16 vCPUs (AMD EPYC), summing to 2.8 min.", "PBEsol+U DFPT permittivity and Born charges with their ground state (40 atoms, 32 k-points, 128-point k-mesh for the field's response in a reduced basis, spin-polarised): 16 min on 16 vCPUs (AMD EPYC).", "phono3py and FourPhonon, phonon Boltzmann transport with three-phonon scattering and randomly sampled four-phonon processes, after a fit of force constants to given forces (20 atoms, 315 three-phonon q-points): 4.6 min on 16 vCPUs (AMD EPYC).", "Together these used 21 vCPU-hours."]}}